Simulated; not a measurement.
{"material": "amorphous La₀.₆Ta₀.₄O₁.₃₈N₀.₃₅ on GaN", "family": "amorphous insulators on GaN and silicon carbide", "design": {"channel": "GaN", "host": "La", "guest": "Ta", "share": 0.4, "nitrogen": 0.2}, "what": "one periodic stack of amorphous La₀.₆Ta₀.₄O₁.₃₈N₀.₃₅ and GaN(0001), with two interfaces", "formula": "Ga120La22Ta15H18N135O57", "method": "Quenched from the melt with the learned potential PET-MAD, and partly relaxed in r²SCAN with the channel's inner planes held. The barriers use this stack's line-up, HSE06 edges for the channel, and dielectric-dependent PBE0 edges for the vibrating glass. The channel is two mirrored halves, whose backs are capped with hydrogen and face each other across a gap.", "check_against_measurements": {"summary": "Barriers for holes were compared with 18 photoemission values from three groups, mostly of simple oxides on GaN. A change of insulator within one group's values was 0.63 eV off, against 1.03 eV for predicting no change, but among the metal oxides alone it was hardly better than predicting no change. Barriers for electrons failed the same check (1.6 eV off, no better than no change), and oxynitrides, the interface's own dipole and the other properties are unchecked.", "properties": {"barrier for holes": {"bar": "missed, with an error in a change of 0.63 eV, where 0.5 was allowed and predicting no change gives 1.03", "least_change_taken_as_resolved": "0.65 eV"}}, "failed": {"barrier for electrons": "an error in a change of 1.63 eV, against a bar of 0.50 and 1.60 for predicting no change"}}, "known_limit": "Against 12 measured cases on GaN and SiC, ten of this method's conduction edges were within about 0.8 eV, as often high as low. MgO's was about 3 eV too low, and that of an oxide of Al and Ti 1.5 eV too high. So a change in the barrier for electrons between insulators was no better than predicting none.", "caveats": ["By our own rule, a cell is partly crystallised if its cations' strongest Bragg peak is over half a perfect crystal's. Glassy ones have 0.15 to 0.4 of it, and some lie between.", "The hybrid's gaps of these glasses can miss those of real films by about 2 eV either way. Silica's is 9.9 eV against a measured 8.9 (Afanas'ev and Stesmans, 2000), and MgO's barriers on GaN are 2.3 eV for holes and 0.1 for electrons, against a measured 1.2 and 2.8 (Supardan and colleagues, 2019)."], "against_photoemission": "This very pair wasn't compared. In the check's La₂O₃ on GaN, the barrier for holes is 0.97 eV below one group's measured value. Nitrogen moves the valence edge, and this design may miss by another amount.", "quench_ps": 13.8, "partly_crystallised": false, "strongest_bragg_peak_of_the_cations": 0.227, "barriers_ev": {"electrons": 1.279, "holes": 0.067}, "r2scan_gap_at_one_k_point_ev": 1.225, "largest_force_left_ev_angstrom": 0.383, "structure_from_learned_potential": {"lattice_angstrom": [[9.567, 5.524, 0.0], [-9.567, 5.524, 0.0], [0.0, 0.0, 46.939]], "sites_fractional": [["Ga", 0.0041, 0.5062, 0.5991], ["Ga", 0.1603, 0.8487, 0.5994], ["Ga", 0.0011, 0.0189, 0.5967], ["Ga", 0.1544, 0.3156, 0.5978], ["Ga", 0.3324, 0.6748, 0.6009], ["Ga", 0.3404, 0.1666, 0.5947], ["Ga", 0.4903, 0.4956, 0.5969], ["Ga", 0.6696, 0.8277, 0.6036], ["Ga", 0.511, 0.9994, 0.5981], ["Ga", 0.6641, 0.3352, 0.5978], ["Ga", 0.8273, 0.6664, 0.5899], ["Ga", 0.8326, 0.1794, 0.5961], ["N", 0.1652, 0.679, 0.5862], ["N", 0.3373, 0.9964, 0.5849], ["N", 0.1754, 0.1657, 0.5807], ["N", 0.3212, 0.497, 0.5865], ["N", 0.5047, 0.8287, 0.5853], ["N", 0.5014, 0.3368, 0.5829], ["N", 0.6583, 0.6622, 0.5838], ["N", 0.8267, 0.0039, 0.5852], ["N", 0.6635, 0.1718, 0.5827], ["N", 0.835, 0.5017, 0.5841], ["N", 0.992, 0.8404, 0.5843], ["N", 0.0034, 0.3413, 0.5836], ["Ga", 0.1672, 0.6685, 0.5436], ["Ga", 0.3343, 0.9989, 0.5426], ["Ga", 0.168, 0.1671, 0.5406], ["Ga", 0.3306, 0.4998, 0.5435], ["Ga", 0.5009, 0.8321, 0.5436], ["Ga", 0.5005, 0.334, 0.5417], ["Ga", 0.6634, 0.6669, 0.5417], ["Ga", 0.8308, 0.9994, 0.5431], ["Ga", 0.6657, 0.1668, 0.5418], ["Ga", 0.8337, 0.4979, 0.5417], ["Ga", 0.0014, 0.836, 0.5416], ["Ga", 0.0009, 0.3345, 0.5422], ["N", 0.0, 0.5, 0.5288], ["N", 0.1667, 0.8333, 0.5288], ["N", 0.0, 0.0, 0.5288], ["N", 0.1667, 0.3333, 0.5288], ["N", 0.3333, 0.6667, 0.5288], ["N", 0.3333, 0.1667, 0.5288], ["N", 0.5, 0.5, 0.5288], ["N", 0.6667, 0.8333, 0.5288], ["N", 0.5, 0.0, 0.5288], ["N", 0.6667, 0.3333, 0.5288], ["N", 0.8333, 0.6667, 0.5288], ["N", 0.8333, 0.1667, 0.5288], ["Ga", 0.0, 0.5, 0.4871], ["Ga", 0.1667, 0.8333, 0.4871], ["Ga", 0.0, 0.0, 0.4871], ["Ga", 0.1667, 0.3333, 0.4871], ["Ga", 0.3333, 0.6667, 0.4871], ["Ga", 0.3333, 0.1667, 0.4871], ["Ga", 0.5, 0.5, 0.4871], ["Ga", 0.6667, 0.8333, 0.4871], ["Ga", 0.5, 0.0, 0.4871], ["Ga", 0.6667, 0.3333, 0.4871], ["Ga", 0.8333, 0.6667, 0.4871], ["Ga", 0.8333, 0.1667, 0.4871], ["N", 0.1667, 0.6667, 0.4734], ["N", 0.3333, 1.0, 0.4734], ["N", 0.1667, 0.1667, 0.4734], ["N", 0.3333, 0.5, 0.4734], ["N", 0.5, 0.8333, 0.4734], ["N", 0.5, 0.3333, 0.4734], ["N", 0.6667, 0.6667, 0.4734], ["N", 0.8333, 1.0, 0.4734], ["N", 0.6667, 0.1667, 0.4734], ["N", 0.8333, 0.5, 0.4734], ["N", 0.0, 0.8333, 0.4734], ["N", 1.0, 0.3333, 0.4734], ["Ga", 0.1667, 0.6667, 0.4318], ["Ga", 0.3333, 1.0, 0.4318], ["Ga", 0.1667, 0.1667, 0.4318], ["Ga", 0.3333, 0.5, 0.4318], ["Ga", 0.5, 0.8333, 0.4318], ["Ga", 0.5, 0.3333, 0.4318], ["Ga", 0.6667, 0.6667, 0.4318], ["Ga", 0.8333, 1.0, 0.4318], ["Ga", 0.6667, 0.1667, 0.4318], ["Ga", 0.8333, 0.5, 0.4318], ["Ga", 0.0, 0.8333, 0.4318], ["Ga", 1.0, 0.3333, 0.4318], ["N", 0.0, 0.5, 0.4181], ["N", 0.1667, 0.8333, 0.4181], ["N", 0.0, 0.0, 0.4181], ["N", 0.1667, 0.3333, 0.4181], ["N", 0.3333, 0.6667, 0.4181], ["N", 0.3333, 0.1667, 0.4181], ["N", 0.5, 0.5, 0.4181], ["N", 0.6667, 0.8333, 0.4181], ["N", 0.5, 0.0, 0.4181], ["N", 0.6667, 0.3333, 0.4181], ["N", 0.8333, 0.6667, 0.4181], ["N", 0.8333, 0.1667, 0.4181], ["Ga", 0.0, 0.5, 0.3764], ["Ga", 0.1667, 0.8333, 0.3764], ["Ga", 0.0, 0.0, 0.3764], ["Ga", 0.1667, 0.3333, 0.3764], ["Ga", 0.3333, 0.6667, 0.3764], ["Ga", 0.3333, 0.1667, 0.3764], ["Ga", 0.5, 0.5, 0.3764], ["Ga", 0.6667, 0.8333, 0.3764], ["Ga", 0.5, 0.0, 0.3764], ["Ga", 0.6667, 0.3333, 0.3764], ["Ga", 0.8333, 0.6667, 0.3764], ["Ga", 0.8333, 0.1667, 0.3764], ["N", 0.1667, 0.6667, 0.3628], ["N", 0.3333, 1.0, 0.3628], ["N", 0.1667, 0.1667, 0.3628], ["N", 0.3333, 0.5, 0.3628], ["N", 0.5, 0.8333, 0.3628], ["N", 0.5, 0.3333, 0.3628], ["N", 0.6667, 0.6667, 0.3628], ["N", 0.8333, 1.0, 0.3628], ["N", 0.6667, 0.1667, 0.3628], ["N", 0.8333, 0.5, 0.3628], ["N", 0.0, 0.8333, 0.3628], ["N", 1.0, 0.3333, 0.3628], ["H", 0.3333, 1.0, 0.3411], ["H", 0.1667, 0.1667, 0.3411], ["H", 0.3333, 0.5, 0.3411], ["H", 0.5, 0.8333, 0.3411], ["H", 0.6667, 0.6667, 0.3411], ["H", 0.6667, 0.1667, 0.3411], ["H", 0.8333, 0.5, 0.3411], ["H", 0.0, 0.8333, 0.3411], ["H", 1.0, 0.3333, 0.3411], ["Ga", 0.0027, 0.4969, 0.9991], ["Ga", 0.1698, 0.8256, 0.0014], ["Ga", 0.0031, 0.9971, 0.0038], ["Ga", 0.1677, 0.3315, 0.0008], ["Ga", 0.3346, 0.664, 0.0009], ["Ga", 0.3334, 0.1668, 0.9985], ["Ga", 0.4973, 0.4962, 0.9971], ["Ga", 0.6727, 0.8327, 0.0012], ["Ga", 0.5031, 0.9985, 0.0074], ["Ga", 0.6672, 0.3337, 0.9988], ["Ga", 0.8297, 0.6576, 0.9999], ["Ga", 0.8374, 0.162, 0.9999], ["N", 0.1686, 0.662, 0.0144], ["N", 0.3343, 0.999, 0.0125], ["N", 0.1694, 0.1644, 0.0144], ["N", 0.3353, 0.4982, 0.0139], ["N", 0.5044, 0.8325, 0.0147], ["N", 0.4998, 0.3321, 0.0125], ["N", 0.6646, 0.6614, 0.0132], ["N", 0.8355, 0.9971, 0.0148], ["N", 0.67, 0.167, 0.013], ["N", 0.8349, 0.4951, 0.0136], ["N", 0.0019, 0.8266, 0.014], ["N", 0.0002, 0.3296, 0.0137], ["Ga", 0.1664, 0.6652, 0.0557], ["Ga", 0.3317, 0.0005, 0.0559], ["Ga", 0.1677, 0.1673, 0.0558], ["Ga", 0.3342, 0.4994, 0.0552], ["Ga", 0.5005, 0.8315, 0.0566], ["Ga", 0.5002, 0.3341, 0.0545], ["Ga", 0.6659, 0.6649, 0.055], ["Ga", 0.8332, 0.9998, 0.0561], ["Ga", 0.6693, 0.1693, 0.0558], ["Ga", 0.834, 0.4996, 0.0551], ["Ga", 0.9995, 0.8314, 0.0557], ["Ga", 0.0005, 0.3335, 0.0552], ["N", 0.0, 0.5, 0.069], ["N", 0.1667, 0.8333, 0.069], ["N", 0.0, 0.0, 0.069], ["N", 0.1667, 0.3333, 0.069], ["N", 0.3333, 0.6667, 0.069], ["N", 0.3333, 0.1667, 0.069], ["N", 0.5, 0.5, 0.069], ["N", 0.6667, 0.8333, 0.069], ["N", 0.5, 0.0, 0.069], ["N", 0.6667, 0.3333, 0.069], ["N", 0.8333, 0.6667, 0.069], ["N", 0.8333, 0.1667, 0.069], ["Ga", 0.0, 0.5, 0.1107], ["Ga", 0.1667, 0.8333, 0.1107], ["Ga", 0.0, 0.0, 0.1107], ["Ga", 0.1667, 0.3333, 0.1107], ["Ga", 0.3333, 0.6667, 0.1107], ["Ga", 0.3333, 0.1667, 0.1107], ["Ga", 0.5, 0.5, 0.1107], ["Ga", 0.6667, 0.8333, 0.1107], ["Ga", 0.5, 0.0, 0.1107], ["Ga", 0.6667, 0.3333, 0.1107], ["Ga", 0.8333, 0.6667, 0.1107], ["Ga", 0.8333, 0.1667, 0.1107], ["N", 0.1667, 0.6667, 0.1243], ["N", 0.3333, 1.0, 0.1243], ["N", 0.1667, 0.1667, 0.1243], ["N", 0.3333, 0.5, 0.1243], ["N", 0.5, 0.8333, 0.1243], ["N", 0.5, 0.3333, 0.1243], ["N", 0.6667, 0.6667, 0.1243], ["N", 0.8333, 1.0, 0.1243], ["N", 0.6667, 0.1667, 0.1243], ["N", 0.8333, 0.5, 0.1243], ["N", 0.0, 0.8333, 0.1243], ["N", 1.0, 0.3333, 0.1243], ["Ga", 0.1667, 0.6667, 0.166], ["Ga", 0.3333, 1.0, 0.166], ["Ga", 0.1667, 0.1667, 0.166], ["Ga", 0.3333, 0.5, 0.166], ["Ga", 0.5, 0.8333, 0.166], ["Ga", 0.5, 0.3333, 0.166], ["Ga", 0.6667, 0.6667, 0.166], ["Ga", 0.8333, 1.0, 0.166], ["Ga", 0.6667, 0.1667, 0.166], ["Ga", 0.8333, 0.5, 0.166], ["Ga", 0.0, 0.8333, 0.166], ["Ga", 1.0, 0.3333, 0.166], ["N", 0.0, 0.5, 0.1796], ["N", 0.1667, 0.8333, 0.1796], ["N", 0.0, 0.0, 0.1796], ["N", 0.1667, 0.3333, 0.1796], ["N", 0.3333, 0.6667, 0.1796], ["N", 0.3333, 0.1667, 0.1796], ["N", 0.5, 0.5, 0.1796], ["N", 0.6667, 0.8333, 0.1796], ["N", 0.5, 0.0, 0.1796], ["N", 0.6667, 0.3333, 0.1796], ["N", 0.8333, 0.6667, 0.1796], ["N", 0.8333, 0.1667, 0.1796], ["Ga", 0.0, 0.5, 0.2213], ["Ga", 0.1667, 0.8333, 0.2213], ["Ga", 0.0, 0.0, 0.2213], ["Ga", 0.1667, 0.3333, 0.2213], ["Ga", 0.3333, 0.6667, 0.2213], ["Ga", 0.3333, 0.1667, 0.2213], ["Ga", 0.5, 0.5, 0.2213], ["Ga", 0.6667, 0.8333, 0.2213], ["Ga", 0.5, 0.0, 0.2213], ["Ga", 0.6667, 0.3333, 0.2213], ["Ga", 0.8333, 0.6667, 0.2213], ["Ga", 0.8333, 0.1667, 0.2213], ["N", 0.1667, 0.6667, 0.235], ["N", 0.3333, 1.0, 0.235], ["N", 0.1667, 0.1667, 0.235], ["N", 0.3333, 0.5, 0.235], ["N", 0.5, 0.8333, 0.235], ["N", 0.5, 0.3333, 0.235], ["N", 0.6667, 0.6667, 0.235], ["N", 0.8333, 1.0, 0.235], ["N", 0.6667, 0.1667, 0.235], ["N", 0.8333, 0.5, 0.235], ["N", 0.0, 0.8333, 0.235], ["N", 1.0, 0.3333, 0.235], ["H", 0.3333, 1.0, 0.2567], ["H", 0.1667, 0.1667, 0.2567], ["H", 0.3333, 0.5, 0.2567], ["H", 0.5, 0.8333, 0.2567], ["H", 0.6667, 0.6667, 0.2567], ["H", 0.6667, 0.1667, 0.2567], ["H", 0.8333, 0.5, 0.2567], ["H", 0.0, 0.8333, 0.2567], ["H", 1.0, 0.3333, 0.2567], ["O", 0.5172, 0.9566, 0.8569], ["Ta", 0.4855, 0.5855, 0.7843], ["Ta", 0.0361, 0.5269, 0.8601], ["Ta", 0.0002, 0.8154, 0.9484], ["La", 0.3354, 0.2499, 0.7228], ["La", 0.4287, 0.0929, 0.882], ["O", 0.835, 0.141, 0.9612], ["La", 0.7018, 0.5537, 0.73], ["O", 0.161, 0.8083, 0.9605], ["O", 0.7526, 0.9419, 0.8834], ["O", 0.6689, 0.6335, 0.8814], ["La", 0.4858, 0.6357, 0.67], ["Ta", 0.5087, 0.6845, 0.9442], ["O", 0.9286, 0.2119, 0.9009], ["N", 0.144, 0.1662, 0.91], ["O", 0.1481, 0.2577, 0.7387], ["O", 0.2094, 0.6735, 0.8742], ["N", 0.8349, 0.6597, 0.9595], ["N", 0.0556, 0.166, 0.6286], ["O", 0.6694, 0.3397, 0.9598], ["La", 0.9472, 0.7948, 0.8604], ["N", 0.4889, 0.5033, 0.9546], ["O", 0.5256, 0.2422, 0.8478], ["O", 0.5347, 0.3066, 0.7467], ["O", 0.9396, 0.7759, 0.809], ["N", 0.9997, 0.5153, 0.6404], ["O", 0.2959, 0.4679, 0.7895], ["O", 0.3294, 0.1738, 0.9589], ["O", 0.0198, 0.012, 0.8353], ["O", 0.3573, 0.1641, 0.6349], ["La", 0.9102, 0.7603, 0.6681], ["N", 0.7076, 0.8039, 0.6427], ["O", 0.0082, 0.3493, 0.7798], ["La", 0.1831, 0.6318, 0.9263], ["O", 0.2393, 0.4487, 0.9106], ["N", 0.66, 0.3603, 0.6385], ["La", 0.1895, 0.4811, 0.741], ["O", 0.8175, 0.0979, 0.744], ["N", 0.0201, 0.3481, 0.8542], ["O", 0.753, 0.2613, 0.8119], ["O", 0.9674, 0.5052, 0.9002], ["O", 0.2081, 0.9263, 0.8477], ["O", 0.5748, 0.9624, 0.6982], ["La", 0.782, 0.0395, 0.6613], ["Ta", 0.1794, 0.0006, 0.8121], ["Ta", 0.21, 0.846, 0.7519], ["O", 0.1833, 0.3198, 0.9625], ["N", 0.3632, 0.6915, 0.9616], ["Ta", 0.1451, 0.1, 0.6536], ["O", 0.2455, 0.3144, 0.8562], ["O", 0.1241, 0.9196, 0.6358], ["O", 0.4997, 0.728, 0.9056], ["O", 0.1114, 0.5993, 0.8206], ["O", 0.0187, 0.4941, 0.9604], ["O", 0.8096, 0.7635, 0.7098], ["La", 0.3444, 0.7836, 0.8285], ["O", 0.7973, 0.3564, 0.7579], ["O", 0.8278, 0.2579, 0.6875], ["Ta", 0.1252, 0.3032, 0.8863], ["O", 0.5849, 0.4998, 0.8012], ["Ta", 0.1716, 0.6122, 0.6654], ["La", 0.6599, 0.4788, 0.9253], ["N", 0.3328, 0.6978, 0.6414], ["Ta", 0.8171, 0.208, 0.7778], ["La", 0.5772, 0.8686, 0.746], ["Ta", 0.8638, 0.9032, 0.8033], ["La", 0.7541, 0.1458, 0.8585], ["La", 0.1181, 0.2607, 0.8117], ["O", 0.0469, 0.0167, 0.7819], ["O", 0.459, 0.6479, 0.847], ["La", 0.3927, 0.9579, 0.6679], ["O", 0.8171, 0.5035, 0.6878], ["N", 0.2379, 0.5324, 0.6923], ["La", 0.9703, 0.0052, 0.7329], ["O", 0.9768, 0.834, 0.9102], ["O", 0.5018, 0.7617, 0.7919], ["O", 0.5545, 0.0042, 0.6361], ["O", 0.0317, 0.6894, 0.7554], ["O", 0.8495, 0.0789, 0.8045], ["N", 0.0014, 0.0045, 0.6806], ["O", 0.4444, 0.3299, 0.9052], ["Ta", 0.2932, 0.2911, 0.9354], ["O", 0.7707, 0.8317, 0.7688], ["O", 0.211, 0.9917, 0.7303], ["Ta", 0.4924, 0.3292, 0.6588], ["La", 0.6546, 0.1999, 0.7209], ["O", 0.1635, 0.764, 0.6815], ["La", 0.4793, 0.4188, 0.8498], ["Ta", 0.8274, 0.3809, 0.6591], ["O", 0.6544, 0.2023, 0.8972], ["La", 0.885, 0.0203, 0.9264], ["O", 0.601, 0.0809, 0.7676], ["O", 0.6734, 0.8308, 0.9609], ["O", 0.4854, 0.1903, 0.6871], ["Ta", 0.6125, 0.7607, 0.8702], ["O", 0.3233, 0.7737, 0.7409], ["O", 0.467, 0.467, 0.6364], ["La", 0.9148, 0.5488, 0.7966], ["O", 0.7408, 0.811, 0.8355], ["O", 0.5384, 0.4595, 0.6906], ["N", 0.2783, 0.9245, 0.7886], ["O", 0.8248, 0.2298, 0.6334], ["La", 0.8375, 0.3123, 0.9331], ["N", 0.3048, 0.1895, 0.8103], ["O", 0.2821, 0.2575, 0.675], ["La", 0.524, 0.2184, 0.7939], ["N", 0.4987, 0.5922, 0.7446], ["O", 0.0037, 0.9742, 0.9642], ["O", 0.8859, 0.558, 0.8483]]}, "structure_after_r2scan": {"lattice_angstrom": [[9.567, 5.524, 0.0], [-9.567, 5.524, 0.0], [0.0, 0.0, 46.939]], "sites_fractional": [["Ga", 0.0036, 0.5044, 0.5991], ["Ga", 0.1607, 0.8483, 0.5998], ["Ga", 0.0007, 0.0166, 0.5966], ["Ga", 0.1526, 0.3129, 0.5983], ["Ga", 0.3317, 0.6735, 0.6012], ["Ga", 0.3401, 0.1671, 0.5951], ["Ga", 0.4907, 0.4955, 0.5977], ["Ga", 0.6676, 0.8262, 0.6024], ["Ga", 0.5066, 0.9991, 0.5988], ["Ga", 0.6627, 0.3344, 0.5982], ["Ga", 0.8266, 0.6673, 0.5916], ["Ga", 0.8307, 0.1757, 0.5952], ["N", 0.1648, 0.6779, 0.5863], ["N", 0.3357, 0.9969, 0.5847], ["N", 0.1753, 0.1654, 0.5807], ["N", 0.3209, 0.4958, 0.5868], ["N", 0.5026, 0.8295, 0.5852], ["N", 0.5011, 0.337, 0.5829], ["N", 0.6576, 0.6607, 0.5834], ["N", 0.827, 0.0026, 0.5845], ["N", 0.6615, 0.1705, 0.5828], ["N", 0.8344, 0.5019, 0.5845], ["N", 0.9922, 0.8394, 0.5842], ["N", 0.0027, 0.3393, 0.5834], ["Ga", 0.1672, 0.6687, 0.5439], ["Ga", 0.3342, 0.999, 0.5429], ["Ga", 0.1682, 0.1673, 0.5408], ["Ga", 0.3305, 0.4995, 0.544], ["Ga", 0.5007, 0.8326, 0.5438], ["Ga", 0.5005, 0.3341, 0.542], ["Ga", 0.6637, 0.6665, 0.5419], ["Ga", 0.8312, 0.9993, 0.543], ["Ga", 0.665, 0.1667, 0.5421], ["Ga", 0.8336, 0.4985, 0.5423], ["Ga", 0.0009, 0.8355, 0.542], ["Ga", 0.0012, 0.3346, 0.5423], ["N", 0.0, 0.5, 0.5288], ["N", 0.1667, 0.8333, 0.5288], ["N", 0.0, 0.0, 0.5288], ["N", 0.1667, 0.3333, 0.5288], ["N", 0.3333, 0.6667, 0.5288], ["N", 0.3333, 0.1667, 0.5288], ["N", 0.5, 0.5, 0.5288], ["N", 0.6667, 0.8333, 0.5288], ["N", 0.5, 0.0, 0.5288], ["N", 0.6667, 0.3333, 0.5288], ["N", 0.8333, 0.6667, 0.5288], ["N", 0.8333, 0.1667, 0.5288], ["Ga", 0.0, 0.5, 0.4871], ["Ga", 0.1667, 0.8333, 0.4871], ["Ga", 0.0, 0.0, 0.4871], ["Ga", 0.1667, 0.3333, 0.4871], ["Ga", 0.3333, 0.6667, 0.4871], ["Ga", 0.3333, 0.1667, 0.4871], ["Ga", 0.5, 0.5, 0.4871], ["Ga", 0.6667, 0.8333, 0.4871], ["Ga", 0.5, 0.0, 0.4871], ["Ga", 0.6667, 0.3333, 0.4871], ["Ga", 0.8333, 0.6667, 0.4871], ["Ga", 0.8333, 0.1667, 0.4871], ["N", 0.1667, 0.6667, 0.4734], ["N", 0.3333, 1.0, 0.4734], ["N", 0.1667, 0.1667, 0.4734], ["N", 0.3333, 0.5, 0.4734], ["N", 0.5, 0.8333, 0.4734], ["N", 0.5, 0.3333, 0.4734], ["N", 0.6667, 0.6667, 0.4734], ["N", 0.8333, 1.0, 0.4734], ["N", 0.6667, 0.1667, 0.4734], ["N", 0.8333, 0.5, 0.4734], ["N", 0.0, 0.8333, 0.4734], ["N", 1.0, 0.3333, 0.4734], ["Ga", 0.1667, 0.6667, 0.4318], ["Ga", 0.3333, 1.0, 0.4318], ["Ga", 0.1667, 0.1667, 0.4318], ["Ga", 0.3333, 0.5, 0.4318], ["Ga", 0.5, 0.8333, 0.4318], ["Ga", 0.5, 0.3333, 0.4318], ["Ga", 0.6667, 0.6667, 0.4318], ["Ga", 0.8333, 1.0, 0.4318], ["Ga", 0.6667, 0.1667, 0.4318], ["Ga", 0.8333, 0.5, 0.4318], ["Ga", 0.0, 0.8333, 0.4318], ["Ga", 1.0, 0.3333, 0.4318], ["N", 0.0, 0.5, 0.4181], ["N", 0.1667, 0.8333, 0.4181], ["N", 0.0, 0.0, 0.4181], ["N", 0.1667, 0.3333, 0.4181], ["N", 0.3333, 0.6667, 0.4181], ["N", 0.3333, 0.1667, 0.4181], ["N", 0.5, 0.5, 0.4181], ["N", 0.6667, 0.8333, 0.4181], ["N", 0.5, 0.0, 0.4181], ["N", 0.6667, 0.3333, 0.4181], ["N", 0.8333, 0.6667, 0.4181], ["N", 0.8333, 0.1667, 0.4181], ["Ga", 0.0, 0.5, 0.3764], ["Ga", 0.1667, 0.8333, 0.3764], ["Ga", 0.0, 0.0, 0.3764], ["Ga", 0.1667, 0.3333, 0.3764], ["Ga", 0.3333, 0.6667, 0.3764], ["Ga", 0.3333, 0.1667, 0.3764], ["Ga", 0.5, 0.5, 0.3764], ["Ga", 0.6667, 0.8333, 0.3764], ["Ga", 0.5, 0.0, 0.3764], ["Ga", 0.6667, 0.3333, 0.3764], ["Ga", 0.8333, 0.6667, 0.3764], ["Ga", 0.8333, 0.1667, 0.3764], ["N", 0.1667, 0.6667, 0.3628], ["N", 0.3333, 1.0, 0.3628], ["N", 0.1667, 0.1667, 0.3628], ["N", 0.3333, 0.5, 0.3628], ["N", 0.5, 0.8333, 0.3628], ["N", 0.5, 0.3333, 0.3628], ["N", 0.6667, 0.6667, 0.3628], ["N", 0.8333, 1.0, 0.3628], ["N", 0.6667, 0.1667, 0.3628], ["N", 0.8333, 0.5, 0.3628], ["N", 0.0, 0.8333, 0.3628], ["N", 1.0, 0.3333, 0.3628], ["H", 0.3333, 1.0, 0.3411], ["H", 0.1667, 0.1667, 0.3411], ["H", 0.3333, 0.5, 0.3411], ["H", 0.5, 0.8333, 0.3411], ["H", 0.6667, 0.6667, 0.3411], ["H", 0.6667, 0.1667, 0.3411], ["H", 0.8333, 0.5, 0.3411], ["H", 0.0, 0.8333, 0.3411], ["H", 1.0, 0.3333, 0.3411], ["Ga", 0.0046, 0.5009, 0.9998], ["Ga", 0.169, 0.8279, 0.0002], ["Ga", 0.0019, 0.9981, 0.0031], ["Ga", 0.166, 0.3327, 0.0011], ["Ga", 0.3349, 0.6652, 0.0006], ["Ga", 0.3329, 0.169, 0.9981], ["Ga", 0.4957, 0.4962, 0.9966], ["Ga", 0.6724, 0.8332, 0.0007], ["Ga", 0.5028, 0.9992, 0.0067], ["Ga", 0.666, 0.335, 0.999], ["Ga", 0.8284, 0.6571, 0.9987], ["Ga", 0.8356, 0.1627, 0.9999], ["N", 0.1707, 0.6668, 0.0145], ["N", 0.334, 0.0005, 0.0122], ["N", 0.1682, 0.1649, 0.0143], ["N", 0.3344, 0.499, 0.014], ["N", 0.5054, 0.8342, 0.0147], ["N", 0.4984, 0.3329, 0.0128], ["N", 0.6641, 0.6617, 0.013], ["N", 0.8348, 0.9978, 0.0147], ["N", 0.6688, 0.1677, 0.0134], ["N", 0.8351, 0.4969, 0.0138], ["N", 0.0011, 0.8276, 0.0136], ["N", 0.9987, 0.3309, 0.014], ["Ga", 0.1668, 0.6662, 0.0555], ["Ga", 0.3316, 0.0006, 0.0554], ["Ga", 0.1674, 0.1672, 0.0555], ["Ga", 0.3343, 0.4997, 0.0551], ["Ga", 0.5007, 0.8318, 0.0562], ["Ga", 0.4998, 0.3343, 0.0544], ["Ga", 0.6659, 0.6648, 0.0546], ["Ga", 0.8331, 0.9998, 0.0558], ["Ga", 0.669, 0.1692, 0.0556], ["Ga", 0.8339, 0.5001, 0.0549], ["Ga", 0.9993, 0.8313, 0.0552], ["Ga", 0.0002, 0.3335, 0.0552], ["N", 0.0, 0.5, 0.069], ["N", 0.1667, 0.8333, 0.069], ["N", 0.0, 0.0, 0.069], ["N", 0.1667, 0.3333, 0.069], ["N", 0.3333, 0.6667, 0.069], ["N", 0.3333, 0.1667, 0.069], ["N", 0.5, 0.5, 0.069], ["N", 0.6667, 0.8333, 0.069], ["N", 0.5, 0.0, 0.069], ["N", 0.6667, 0.3333, 0.069], ["N", 0.8333, 0.6667, 0.069], ["N", 0.8333, 0.1667, 0.069], ["Ga", 0.0, 0.5, 0.1107], ["Ga", 0.1667, 0.8333, 0.1107], ["Ga", 0.0, 0.0, 0.1107], ["Ga", 0.1667, 0.3333, 0.1107], ["Ga", 0.3333, 0.6667, 0.1107], ["Ga", 0.3333, 0.1667, 0.1107], ["Ga", 0.5, 0.5, 0.1107], ["Ga", 0.6667, 0.8333, 0.1107], ["Ga", 0.5, 0.0, 0.1107], ["Ga", 0.6667, 0.3333, 0.1107], ["Ga", 0.8333, 0.6667, 0.1107], ["Ga", 0.8333, 0.1667, 0.1107], ["N", 0.1667, 0.6667, 0.1243], ["N", 0.3333, 1.0, 0.1243], ["N", 0.1667, 0.1667, 0.1243], ["N", 0.3333, 0.5, 0.1243], ["N", 0.5, 0.8333, 0.1243], ["N", 0.5, 0.3333, 0.1243], ["N", 0.6667, 0.6667, 0.1243], ["N", 0.8333, 1.0, 0.1243], ["N", 0.6667, 0.1667, 0.1243], ["N", 0.8333, 0.5, 0.1243], ["N", 0.0, 0.8333, 0.1243], ["N", 1.0, 0.3333, 0.1243], ["Ga", 0.1667, 0.6667, 0.166], ["Ga", 0.3333, 1.0, 0.166], ["Ga", 0.1667, 0.1667, 0.166], ["Ga", 0.3333, 0.5, 0.166], ["Ga", 0.5, 0.8333, 0.166], ["Ga", 0.5, 0.3333, 0.166], ["Ga", 0.6667, 0.6667, 0.166], ["Ga", 0.8333, 1.0, 0.166], ["Ga", 0.6667, 0.1667, 0.166], ["Ga", 0.8333, 0.5, 0.166], ["Ga", 0.0, 0.8333, 0.166], ["Ga", 1.0, 0.3333, 0.166], ["N", 0.0, 0.5, 0.1796], ["N", 0.1667, 0.8333, 0.1796], ["N", 0.0, 0.0, 0.1796], ["N", 0.1667, 0.3333, 0.1796], ["N", 0.3333, 0.6667, 0.1796], ["N", 0.3333, 0.1667, 0.1796], ["N", 0.5, 0.5, 0.1796], ["N", 0.6667, 0.8333, 0.1796], ["N", 0.5, 0.0, 0.1796], ["N", 0.6667, 0.3333, 0.1796], ["N", 0.8333, 0.6667, 0.1796], ["N", 0.8333, 0.1667, 0.1796], ["Ga", 0.0, 0.5, 0.2213], ["Ga", 0.1667, 0.8333, 0.2213], ["Ga", 0.0, 0.0, 0.2213], ["Ga", 0.1667, 0.3333, 0.2213], ["Ga", 0.3333, 0.6667, 0.2213], ["Ga", 0.3333, 0.1667, 0.2213], ["Ga", 0.5, 0.5, 0.2213], ["Ga", 0.6667, 0.8333, 0.2213], ["Ga", 0.5, 0.0, 0.2213], ["Ga", 0.6667, 0.3333, 0.2213], ["Ga", 0.8333, 0.6667, 0.2213], ["Ga", 0.8333, 0.1667, 0.2213], ["N", 0.1667, 0.6667, 0.235], ["N", 0.3333, 1.0, 0.235], ["N", 0.1667, 0.1667, 0.235], ["N", 0.3333, 0.5, 0.235], ["N", 0.5, 0.8333, 0.235], ["N", 0.5, 0.3333, 0.235], ["N", 0.6667, 0.6667, 0.235], ["N", 0.8333, 1.0, 0.235], ["N", 0.6667, 0.1667, 0.235], ["N", 0.8333, 0.5, 0.235], ["N", 0.0, 0.8333, 0.235], ["N", 1.0, 0.3333, 0.235], ["H", 0.3333, 1.0, 0.2567], ["H", 0.1667, 0.1667, 0.2567], ["H", 0.3333, 0.5, 0.2567], ["H", 0.5, 0.8333, 0.2567], ["H", 0.6667, 0.6667, 0.2567], ["H", 0.6667, 0.1667, 0.2567], ["H", 0.8333, 0.5, 0.2567], ["H", 0.0, 0.8333, 0.2567], ["H", 1.0, 0.3333, 0.2567], ["O", 0.4986, 0.0058, 0.8595], ["Ta", 0.4659, 0.6196, 0.7873], ["Ta", 0.0427, 0.546, 0.8614], ["Ta", 0.9942, 0.8178, 0.9471], ["La", 0.324, 0.2546, 0.7226], ["La", 0.3991, 0.1233, 0.8799], ["O", 0.8269, 0.142, 0.9614], ["La", 0.6702, 0.5834, 0.7402], ["O", 0.1611, 0.8203, 0.9595], ["O", 0.7279, 0.9573, 0.8838], ["O", 0.6716, 0.6459, 0.8806], ["La", 0.497, 0.6512, 0.6718], ["Ta", 0.5091, 0.6826, 0.944], ["O", 0.9174, 0.221, 0.9019], ["N", 0.1352, 0.1719, 0.9104], ["O", 0.1412, 0.2697, 0.74], ["O", 0.2145, 0.698, 0.8761], ["N", 0.8342, 0.658, 0.9583], ["N", 0.0532, 0.1589, 0.6286], ["O", 0.6665, 0.3399, 0.9606], ["La", 0.939, 0.7996, 0.8594], ["N", 0.4804, 0.4994, 0.955], ["O", 0.5333, 0.2826, 0.8475], ["O", 0.5239, 0.3331, 0.7479], ["O", 0.9243, 0.7771, 0.8076], ["N", 0.9982, 0.5064, 0.6401], ["O", 0.2806, 0.4929, 0.7939], ["O", 0.3228, 0.1793, 0.9588], ["O", 0.0114, 0.0211, 0.8339], ["O", 0.3563, 0.1693, 0.6348], ["La", 0.9308, 0.7533, 0.6739], ["N", 0.7041, 0.8018, 0.6409], ["O", 0.9933, 0.3649, 0.7804], ["La", 0.1944, 0.6499, 0.9262], ["O", 0.2307, 0.453, 0.9115], ["N", 0.6583, 0.3568, 0.6388], ["La", 0.1817, 0.4925, 0.7418], ["O", 0.8143, 0.12, 0.7435], ["N", 0.0166, 0.3633, 0.855], ["O", 0.7384, 0.2607, 0.8135], ["O", 0.9767, 0.5224, 0.9018], ["O", 0.2019, 0.9458, 0.8475], ["O", 0.5745, 0.8947, 0.6933], ["La", 0.7892, 0.0278, 0.661], ["Ta", 0.1768, 0.023, 0.8115], ["Ta", 0.2137, 0.8694, 0.7522], ["O", 0.1716, 0.3228, 0.9629], ["N", 0.3699, 0.6992, 0.9619], ["Ta", 0.1468, 0.0963, 0.6533], ["O", 0.2344, 0.3199, 0.8573], ["O", 0.1245, 0.9163, 0.636], ["O", 0.4924, 0.7221, 0.9057], ["O", 0.1212, 0.6223, 0.823], ["O", 0.0305, 0.51, 0.9616], ["O", 0.8126, 0.7628, 0.7124], ["La", 0.3423, 0.8194, 0.8308], ["O", 0.7855, 0.3869, 0.7626], ["O", 0.798, 0.2273, 0.6857], ["Ta", 0.1141, 0.3092, 0.8873], ["O", 0.5742, 0.5353, 0.7991], ["Ta", 0.1685, 0.6069, 0.6649], ["La", 0.6509, 0.4649, 0.9219], ["N", 0.3312, 0.6914, 0.6417], ["Ta", 0.8047, 0.2136, 0.779], ["La", 0.5772, 0.8956, 0.745], ["Ta", 0.8567, 0.909, 0.8029], ["La", 0.7344, 0.1852, 0.8623], ["La", 0.1036, 0.2759, 0.8129], ["O", 0.0391, 0.0206, 0.7812], ["O", 0.461, 0.6778, 0.8459], ["La", 0.4047, 0.9465, 0.6738], ["O", 0.8205, 0.4781, 0.6892], ["N", 0.2294, 0.53, 0.6932], ["La", 0.9619, 0.0176, 0.7329], ["O", 0.9676, 0.843, 0.9093], ["O", 0.4877, 0.7999, 0.7922], ["O", 0.5399, 0.0033, 0.6369], ["O", 0.0605, 0.6897, 0.7566], ["O", 0.8428, 0.0875, 0.802], ["N", 0.0056, 0.0028, 0.6811], ["O", 0.4278, 0.3416, 0.9043], ["Ta", 0.2849, 0.2976, 0.936], ["O", 0.7557, 0.8367, 0.7685], ["O", 0.1842, 0.9968, 0.7308], ["Ta", 0.4904, 0.3312, 0.6602], ["La", 0.6804, 0.2693, 0.7212], ["O", 0.1546, 0.7576, 0.6812], ["La", 0.4667, 0.4409, 0.8473], ["Ta", 0.8217, 0.3641, 0.6576], ["O", 0.6558, 0.2638, 0.9005], ["La", 0.8743, 0.0247, 0.9259], ["O", 0.6019, 0.1127, 0.7655], ["O", 0.6748, 0.8287, 0.9606], ["O", 0.4808, 0.1887, 0.6888], ["Ta", 0.6126, 0.7729, 0.8706], ["O", 0.3449, 0.8382, 0.7346], ["O", 0.4727, 0.4696, 0.6369], ["La", 0.9247, 0.5585, 0.7967], ["O", 0.7402, 0.8261, 0.8363], ["O", 0.5378, 0.4617, 0.6921], ["N", 0.2833, 0.9534, 0.7888], ["O", 0.8239, 0.2195, 0.6325], ["La", 0.8491, 0.3329, 0.936], ["N", 0.2993, 0.2115, 0.8109], ["O", 0.2816, 0.2586, 0.6745], ["La", 0.5221, 0.2396, 0.7937], ["N", 0.47, 0.6155, 0.7471], ["O", 0.9935, 0.9726, 0.9638], ["O", 0.8883, 0.5671, 0.8494]]}, "definitions": "The barrier for holes is the channel's valence edge less the insulator's, and that for electrons is the insulator's conduction edge less the channel's. By our own rule, the glass's valence edge passes over one filled level for every 20 anions, which in oxides usually puts it 0.2 to 0.7 eV under the highest, and with nitrogen can put it further. Its conduction edge passes over up to as many empty levels that are spread over fewer than ten atoms.", "run_times": ["r²SCAN and HSE06 on the channel's crystal (4 atoms): 11 s on 16 vCPUs (Intel Xeon).", "melt, quench and vibrations of the glass with PET-MAD, 6 runs (95 atoms): 1,304 to 1,550 s each on 4 vCPUs (AMD EPYC, Intel Xeon).", "r²SCAN relaxation of the glass in the DFT code, 6 runs (95 atoms): 236 to 1,063 s each on 16 vCPUs (Intel Xeon).", "levels of the glass in the DFT code, once with HSE06 and twice with dielectric-dependent PBE0, 6 runs (95 atoms): 405 to 642 s each on 16 vCPUs (Intel Xeon).", "melt and quench of the insulator on the channel with PET-MAD, 10 runs (277 atoms): 941 to 5,891 s each on 16 vCPUs (AMD EPYC, Intel Xeon).", "r²SCAN relaxation of the stack in the DFT code, 10 runs (367 atoms): 528 to 1,351 s each on 16 vCPUs (Intel Xeon)."]}